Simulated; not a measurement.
{"formula": "Pt5GaSn", "space_group": "P4/mmm", "property": "electric field gradients and quadrupole couplings", "method": {"name": "r²SCAN", "program": "dft", "known_error": "These runs use's own PAW data, which differ from the ground state's."}, "notes": ["The gradients are for atoms at rest. Vzz is the tensor's principal value of largest size. A coupling is the size of eQVzz/h, for the isotope's tabulated quadrupole moment Q (Stone, IAEA, INDC(NDS)-0833, 2021). A site's number counts its element's sites in the structure's order.", "Spin–orbit coupling is left out, which can move the gradients at and beside Pt and Sn. In our tests it moved some heavy elements' by next to nothing, and Bi's in Bi₂Se₃ by over half."], "caution": "Some of these results are doubtful; see the notes after them.", "values": {"sites": {"Pt1": {"Vzz_1e21_V_per_m2": -10.6, "asymmetry": 0.0, "Vzz_axis": "along c"}, "Pt2": {"Vzz_1e21_V_per_m2": 10.9, "asymmetry": 0.89, "Vzz_axis": "along c"}, "Ga": {"Vzz_1e21_V_per_m2": -1.23, "asymmetry": 0.0, "isotope": "69Ga", "quadrupole_coupling_size_MHz": 5.1, "highest_NQR_line_MHz": 2.55}, "Sn": {"Vzz_1e21_V_per_m2": -8.31, "asymmetry": 0.0}}}, "structure": {"cell": {"a": 3.934, "c": 7.61}, "sites": [["Pt", "1a", 0, 0, 0], ["Pt", "4i", 0, 0.5, 0.2523], ["Ga", "1c", 0.5, 0.5, 0], ["Sn", "1b", 0, 0, 0.5]], "relaxed_in": "r²SCAN", "starting_structure": "a guess, made by putting other elements into a known structure and scaling its cell"}, "ground_state": {"method": "r²SCAN", "program": "dft", "energy_above_hull_meV_per_atom": 57, "magnetic_order": "none"}, "notes_on_the_results": {"notes": ["By Löwdin's projections in the DFT code, Pt1's d orbitals hold 9.02 electrons, and dxy + dx²−y² − (dxz + dyz)/2 − dz² is +0.03, with z along the axis of Vzz; Pt2's d orbitals hold 9.04 electrons, and dxy + dx²−y² − (dxz + dyz)/2 − dz² is −0.07, with z along the axis of Vzz. These counts move charge from anions to cations, so they compare only between sites with like neighbours, and to about 0.03 electron. A positive imbalance makes Vzz more positive, but uneven p orbitals, which aren't counted, often outweigh it.", "The gradient at Pt1 and Pt2 is what is left of large parts that cancel.", "At Ga and Sn, a coarser mesh of k-points may change the gradient by up to a quarter, or by 0.04 × 10²¹ V/m² where it is small.", "We haven't compared a gradient at Pt1 and Pt2 with measurement, so the known error doesn't cover it.", "Where the asymmetry is near 1, Vzz's sign and axis say little."]}, "run_times": {"this_property": ["r²SCAN single point with electric field gradients (7 atoms, 3,388 k-points): 57 s on 4 vCPUs (Intel Xeon).", "r²SCAN single point with electric field gradients on a coarser k-mesh as a check (7 atoms, 1,536 k-points): 34 s on 4 vCPUs (Intel Xeon).", "r²SCAN single point (7 atoms, 810 k-points): 21 s on 4 vCPUs (AMD EPYC).", "Together these used 7.5 vCPU-minutes."]}}